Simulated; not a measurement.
{"formula": "BaCu2SiSe4", "space_group": "I222", "property": "band gap under pressure", "method": {"name": "r²SCAN+rVV10, from cells of slightly less and more volume with the shape and atoms relaxed, at 0 K", "program": "dft", "known_error": "In our tests of r²SCAN on nine mostly stiff crystals without moments, the gap's dE/d ln V was on average 1.0 eV from the measured one and its dE/dP 7 meV per GPa, though a soft crystal's error per GPa can be many times that."}, "notes": ["The remaining notes are on the crystal's structure and ground state.", "r²SCAN+rVV10 puts Cu's and Ag's filled d levels too high, so such a compound's gap is typically 0.6 to 1.1 eV too narrow, and can close."], "caution": "Some of these results are doubtful; see the notes after them.", "structure": {"cell": {"a": 6.44, "b": 7.485, "c": 8.227}, "sites": [["Ba", "2a", 0, 0, 0], ["Cu", "4j", 0, 0.5, 0.158], ["Si", "2c", 0, 0, 0.5], ["Se", "8k", 0.2053, 0.1764, 0.6606]], "relaxed_in": "r²SCAN+rVV10", "starting_structure": "a calculated one, made by putting other elements into a structure from the Materials Project or the Crystallography Open Database and relaxing it with the learned potential PET-OMat"}, "values": {"gap_slope_with_pressure_meV_per_GPa": -112, "gap_slope_with_log_volume_eV": 3.59, "least_direct_gap_slope_with_log_volume_eV": 3.59, "hydrostatic_bulk_modulus_GPa": 32.2}, "ground_state": {"method": "r²SCAN+rVV10", "program": "dft", "energy_above_hull_meV_per_atom": 52, "band_gap_eV": 0.79, "magnetic_order": "none"}, "notes_on_the_results": {"notes": ["With 2% less and more volume (steps of 0.02 in ln V), and the shape and atoms relaxed, the pressure changes by +0.67 and −0.62 GPa, which is a bulk modulus of 32.2 GPa. Each 1% of volume changes a by 0.05%, b by 0.55% and c by 0.40%.", "The r²SCAN+rVV10 gap changes by −72 meV when squeezed and by +71 meV when stretched, so dE/d ln V is 3.59 eV and dE/dP is −111.6 meV per GPa.", "The gap stays direct, so the least direct gap has nearly the same slope.", "Its elastic constants didn't settle whether the structure is mechanically stable, and these results are for it with its symmetry kept.", "The remaining notes are on the crystal's structure and ground state.", "Another structure of this formula, one from our own calculations in space group Ama2, lies 41 meV per atom below the crystal."]}, "run_times": {"this_property": ["r²SCAN+rVV10 relaxation in a fixed cell, 6 runs (8 atoms, 6×6×6 k-mesh): from 6 s (1 step) to 44 s (5 steps) on 16 vCPUs, summing to 2.0 min.", "r²SCAN+rVV10 single point with band energies, 3 runs (8 atoms, 5×5×5 k-mesh, bands at 37 k-points): 25 s each on 4 vCPUs (Intel Xeon), summing to 75 s.", "Together these used 37 vCPU-minutes."]}}